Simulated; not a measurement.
{"formula": "RbSb2", "space_group": "C2/m", "property": "point defect", "of": {"defect": "As on Sb's site", "site": ["Sb", "4i", 0.4331, 0, 0.1847]}, "method": {"name": "HSE06 supercell at one k-point, with the atoms held where r²SCAN+rVV10 left them after a search in PBEsol, and corrected for its size", "program": "VASP 6.6.1, with our DFT code for the band gap and the permittivities, and pydefect 0.10.1 for the correction"}, "notes": ["Charges from +2 to −2 were calculated, in a supercell of 48 atoms whose images lie 12.0 Å apart. There, at one mean-value k-point, away from Γ, VASP relaxed 15 defect structures with PBEsol, and then, with r²SCAN+rVV10, the best at each charge that the defect held. A relaxation stops, often at its first step in the second functional, once it is predicted to gain under 4 meV more in the first or 8 meV in the second, and that gain is counted. One that runs out of steps may have up to 50 meV left. The size correction (after Kumagai and Oba) uses a static permittivity of 7.3 to 12.7 by axis. Of two sites it is on the one that is lowest at a charge of 0, by 0.02 eV in PBEsol. Its other charges were started only there, and on another site its levels may differ.", "An electron that might trap itself beside it wasn't sought. Only the nearest neighbours are listed, so longer bonds may be left out.", "The remaining notes are on the crystal's structure and ground state.", "Without spin–orbit coupling, a narrow gap in r²SCAN+rVV10 of a compound of Sb, Te, Hg or Tl can be too wide as well as too narrow."], "values": {"host_band_gap_eV": 0.88, "stable_charges": [0], "transition_levels": []}, "structure": {"cell": {"a": 13.911, "b": 4.166, "c": 8.592, "beta": 105.25}, "sites": [["Rb", "4i", 0.1637, 0, 0.1993], ["Sb", "4i", 0.0968, 0, 0.6093], ["Sb", "4i", 0.4331, 0, 0.1847]], "relaxed_in": "r²SCAN+rVV10", "starting_structure": "a calculated one from the Materials Project"}, "ground_state": {"method": "r²SCAN+rVV10", "program": "our DFT code", "energy_above_hull_meV_per_atom": 0, "magnetic_order": "none"}, "notes_on_the_results": {"notes": ["VASP then ran HSE06 on one of the defect's structures and on the perfect cell, with the atoms held. Those are the states that were stable in r²SCAN or might become so, and the hybrid hasn't tested any other charge. The valence-band top is the perfect cell's highest level, moved by r²SCAN's step from its k-point to the true top, and the gap of 0.9 eV is HSE06's by our DFT code. These values leave out spin–orbit coupling, which narrows the ground state's gap by 0.05 eV.", "The defect is neutral at every Fermi level, with no level found in the gap. No positive state was found to be stable in the gap. No negative state was found to be stable in the gap.", "Counting from the valence-band top, the study from r²SCAN+rVV10's energies, in the same gap, has no level in the gap.", "At a charge of 0, it has 2 Sb at 2.66 Å, where Sb had 2 Sb at 2.83 Å."], "on_the_method": {"known_error": "This sort of defect wasn't checked systematically, but donors' levels deeper than 0.1 eV were 0.3 eV from measured ones on average, and anion vacancies' 0.5 eV."}}, "run_times": {"this_property": ["Our DFT code, r²SCAN single point, 2 runs (6 atoms): 6 s (36 k-points) and 29 s (200 k-points) on 4 vCPUs.", "Our DFT code, r²SCAN single point with band energies (6 atoms, 120 k-points, bands at 168 k-points): 10 s on 16 vCPUs (AMD EPYC).", "Our DFT code, r²SCAN single point with band energies (6 atoms, 120 k-points, bands at 35 k-points): 13 s on 4 vCPUs (AMD EPYC).", "Our DFT code, HSE06 single point with band energies (6 atoms, 80 k-points, bands at 4 k-points): 2.6 min on 16 vCPUs (AMD EPYC).", "Our DFT code, r²SCAN single point with band energies (6 atoms, 96 k-points, bands at 4 k-points): 10 s on 4 vCPUs (AMD EPYC).", "Our DFT code, r²SCAN DFPT Γ-point phonons, permittivity and Born charges with their ground state (6 atoms, 120 k-points, 605-point k-mesh for the density and further k-points of its own for the field's response): 52 s on 16 vCPUs (AMD EPYC).", "pydefect, finite-size charge corrections, 11 runs: 2 s each on 4 vCPUs (AMD EPYC), summing to 22 s.", "Its runs, timed or not, include those on the perfect crystal, and the semilocal search for the defect's structures."]}}